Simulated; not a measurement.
{"series": "Al0.67Sc0.33N with 4 La on cation sites, in a cell of 48 formula units, as a film", "what_changes": "the strain", "about": "These values are gathered from the members' own records, and the series may have further members that aren't given here. A pair of members is compared in the methods that have both. The methods disagree on it if two put it in opposite orders, each by more than any stated margin, and it's otherwise too close to tell if one is within that margin. Signs are counted likewise. A percentage is null where the mean size is within the margin. Agreement between methods doesn't show that they're right.", "quantities": [{"quantity": "the wurtzite phase's gap, in eV", "methods_and_checks": ["DFT, from structures that the learned potential PET-MAD proposed. Each semilocal functional has its own relaxations, and any other method is a single point on those of r²SCAN+rVV10. A film is a bulk cell, strained from its own composition's stress-free wurtzite phase. The gap counts a defect's level. The nearest checks against measurements follow. The HSE06 gap, against AlScN, AlBN, AlYN and ZnMgO films: 12% off on 13 values (mark 10%); the changes are 39% off; 7 of 8 go the right way. This missed our marks."], "members": [{"member": "-3%", "r²SCAN+rVV10": 2.98, "r²SCAN": 3.0, "PBEsol": 2.6, "LDA": 2.57, "HSE06": 3.82}, {"member": "-2%", "r²SCAN+rVV10": 3.04, "r²SCAN": 3.06, "PBEsol": 2.6, "LDA": 2.61, "HSE06": 3.87}, {"member": "-1%", "r²SCAN+rVV10": 3.01, "r²SCAN": 3.03, "PBEsol": 2.56, "LDA": 2.59, "HSE06": 3.84}, {"member": "0%", "r²SCAN+rVV10": 2.98, "r²SCAN": 3.0, "PBEsol": 2.53, "LDA": 2.55, "HSE06": 3.81}, {"member": "1%", "r²SCAN+rVV10": 2.93, "r²SCAN": 2.96, "PBEsol": 2.48, "LDA": 2.49, "HSE06": 3.76}, {"member": "2%", "r²SCAN+rVV10": 2.86, "r²SCAN": 2.9, "PBEsol": 2.42, "LDA": 2.38, "HSE06": 3.69}, {"member": "3%", "r²SCAN+rVV10": 2.75, "r²SCAN": 2.8, "PBEsol": 2.32, "LDA": 2.26, "HSE06": 3.58}], "agreement": {"margin": 0.03, "all methods": {"on_each_member's_sign": {"agree": 7, "disagree": 0}, "on_each_pair's_order": {"agree": 16, "disagree": 0, "too_close_to_tell": 5}}, "r²SCAN against r²SCAN+rVV10": {"on_each_member's_sign": {"agree": 7, "disagree": 0}, "on_each_pair's_order": {"agree": 17, "disagree": 0, "too_close_to_tell": 4}, "mean_difference": 0.0286, "mean_absolute_difference_as_percent_of_the_mean_size": 1.0, "mean_absolute_difference_in_changes_between_members_as_percent_of_their_mean_size": 11.5}, "PBEsol against r²SCAN+rVV10": {"on_each_member's_sign": {"agree": 7, "disagree": 0}, "on_each_pair's_order": {"agree": 16, "disagree": 0, "too_close_to_tell": 5}, "mean_difference": -0.434, "mean_absolute_difference_as_percent_of_the_mean_size": 14.8, "mean_absolute_difference_in_changes_between_members_as_percent_of_their_mean_size": 21.3}, "LDA against r²SCAN+rVV10": {"on_each_member's_sign": {"agree": 7, "disagree": 0}, "on_each_pair's_order": {"agree": 17, "disagree": 0, "too_close_to_tell": 4}, "mean_difference": -0.443, "mean_absolute_difference_as_percent_of_the_mean_size": 15.1, "mean_absolute_difference_in_changes_between_members_as_percent_of_their_mean_size": 30.3}, "HSE06 against r²SCAN+rVV10": {"on_each_member's_sign": {"agree": 7, "disagree": 0}, "on_each_pair's_order": {"agree": 17, "disagree": 0, "too_close_to_tell": 4}, "mean_difference": 0.831, "mean_absolute_difference_as_percent_of_the_mean_size": 28.3, "mean_absolute_difference_in_changes_between_members_as_percent_of_their_mean_size": 2.5}}}, {"quantity": "the barrier to uniform reversal by the layered hexagonal structure, in meV per formula unit", "methods_and_checks": ["DFT, from structures that the learned potential PET-MAD proposed. Each semilocal functional has its own relaxations, and any other method is a single point on those of r²SCAN+rVV10. A film is a bulk cell, strained from its own composition's stress-free wurtzite phase. A barrier is its top over the starting state, so it leaves out the larger climb from any lower structure on the way. Barriers have no measured values. The nearest checks against measurements follow, for r²SCAN+rVV10. The steepest slope of a uniform reversal's energy against its polarisation, in stress-free cells, against alloy films' coercive fields: 4.0 times as large on 9 values (mark 50%). This missed our marks. In clamped AlScN it's 6 times. Films switch by nuclei and moving walls. That slope's relative changes, against those of coercive fields: the changes are 39% off; 12 of 14 go the right way. This met our marks."], "members": [{"member": "-3%", "r²SCAN+rVV10": 457.6, "r²SCAN": 449.3, "PBEsol": 432.7, "LDA": 445.6, "HSE06": 453.0}, {"member": "-2%", "note": "Its own record lists a doubt. In LDA the band by the layered hexagonal structure settled on another way than in r²SCAN+rVV10, so its top (375.6 meV per formula unit) isn't counted as this route's barrier.", "r²SCAN+rVV10": 432.7, "r²SCAN": 438.0, "PBEsol": 375.5, "HSE06": 432.7}, {"member": "-1%", "r²SCAN+rVV10": 368.4, "r²SCAN": 374.8, "PBEsol": 318.9, "LDA": 318.5, "HSE06": 367.2}, {"member": "0%", "r²SCAN+rVV10": 307.3, "r²SCAN": 312.2, "PBEsol": 263.5, "LDA": 267.4, "HSE06": 303.0}, {"member": "1%", "r²SCAN+rVV10": 247.4, "r²SCAN": 253.5, "PBEsol": 205.8, "LDA": 207.4, "HSE06": 244.1}, {"member": "2%", "r²SCAN+rVV10": 194.4, "r²SCAN": 201.3, "PBEsol": 155.7, "LDA": 155.6, "HSE06": 192.0}, {"member": "3%", "r²SCAN+rVV10": 148.2, "r²SCAN": 155.4, "PBEsol": 112.8, "LDA": 111.5, "HSE06": 146.5}], "agreement": {"margin": 2.0, "all methods": {"on_each_member's_sign": {"agree": 7, "disagree": 0}, "on_each_pair's_order": {"agree": 21, "disagree": 0}}, "r²SCAN against r²SCAN+rVV10": {"on_each_member's_sign": {"agree": 7, "disagree": 0}, "on_each_pair's_order": {"agree": 21, "disagree": 0}, "mean_difference": 4.07, "mean_absolute_difference_as_percent_of_the_mean_size": 2.1, "mean_absolute_difference_in_changes_between_members_as_percent_of_their_mean_size": 3.4}, "PBEsol against r²SCAN+rVV10": {"on_each_member's_sign": {"agree": 7, "disagree": 0}, "on_each_pair's_order": {"agree": 21, "disagree": 0}, "mean_difference": -41.6, "mean_absolute_difference_as_percent_of_the_mean_size": 13.5, "mean_absolute_difference_in_changes_between_members_as_percent_of_their_mean_size": 8.5}, "HSE06 against r²SCAN+rVV10": {"on_each_member's_sign": {"agree": 7, "disagree": 0}, "on_each_pair's_order": {"agree": 21, "disagree": 0}, "mean_difference": -2.5, "mean_absolute_difference_as_percent_of_the_mean_size": 0.8, "mean_absolute_difference_in_changes_between_members_as_percent_of_their_mean_size": 1.4}, "LDA against r²SCAN+rVV10": {"on_each_member's_sign": {"agree": 6, "disagree": 0}, "on_each_pair's_order": {"agree": 15, "disagree": 0}, "mean_difference": -36.2, "mean_absolute_difference_as_percent_of_the_mean_size": 12.6, "mean_absolute_difference_in_changes_between_members_as_percent_of_their_mean_size": 9.4}}}, {"quantity": "the barrier on the lowest free path found, in meV per formula unit", "methods_and_checks": ["DFT, from structures that the learned potential PET-MAD proposed. Each semilocal functional has its own relaxations, and any other method is a single point on those of r²SCAN+rVV10. A film is a bulk cell, strained from its own composition's stress-free wurtzite phase. A barrier is its top over the starting state, so it leaves out the larger climb from any lower structure on the way. On a free path the rows of atoms needn't reverse in step, so its barrier depends on the cell's size. The main method is r²SCAN+rVV10. The other methods have only the saddle that is highest in the main one. Barriers have no measured values. The nearest checks against measurements follow, for r²SCAN+rVV10. The steepest slope of a uniform reversal's energy against its polarisation, in stress-free cells, against alloy films' coercive fields: 4.0 times as large on 9 values (mark 50%). This missed our marks. In clamped AlScN it's 6 times. Films switch by nuclei and moving walls. That slope's relative changes, against those of coercive fields: the changes are 39% off; 12 of 14 go the right way. This met our marks."], "members": [{"member": "-3%", "r²SCAN+rVV10": 54.7, "r²SCAN": 50.2, "PBEsol": 53.2, "LDA": 56.6, "HSE06": 48.5}, {"member": "-2%", "r²SCAN+rVV10": 61.2, "r²SCAN": 57.2, "PBEsol": 59.0, "LDA": 61.9, "HSE06": 55.5}, {"member": "-1%", "r²SCAN+rVV10": 61.5, "r²SCAN": 57.4, "PBEsol": 59.5, "LDA": 62.9, "HSE06": 56.7}, {"member": "0%", "r²SCAN+rVV10": 60.3, "r²SCAN": 57.0, "PBEsol": 58.2, "LDA": 61.0, "HSE06": 56.1}, {"member": "1%", "r²SCAN+rVV10": 58.8, "r²SCAN": 55.2, "PBEsol": 57.7, "LDA": 61.2, "HSE06": 54.6}, {"member": "2%", "r²SCAN+rVV10": 47.2, "r²SCAN": 45.8, "PBEsol": 43.4, "LDA": 44.8, "HSE06": 44.5}, {"member": "3%", "r²SCAN+rVV10": 40.0, "r²SCAN": 39.0, "PBEsol": 36.0, "LDA": 37.0, "HSE06": 37.6}], "agreement": {"margin": 2.0, "all methods": {"on_each_member's_sign": {"agree": 7, "disagree": 0}, "on_each_pair's_order": {"agree": 15, "disagree": 0, "too_close_to_tell": 6}}, "r²SCAN against r²SCAN+rVV10": {"on_each_member's_sign": {"agree": 7, "disagree": 0}, "on_each_pair's_order": {"agree": 16, "disagree": 0, "too_close_to_tell": 5}, "mean_difference": -3.13, "mean_absolute_difference_as_percent_of_the_mean_size": 5.7, "mean_absolute_difference_in_changes_between_members_as_percent_of_their_mean_size": 16.9}, "PBEsol against r²SCAN+rVV10": {"on_each_member's_sign": {"agree": 7, "disagree": 0}, "on_each_pair's_order": {"agree": 15, "disagree": 0, "too_close_to_tell": 6}, "mean_difference": -2.39, "mean_absolute_difference_as_percent_of_the_mean_size": 4.4, "mean_absolute_difference_in_changes_between_members_as_percent_of_their_mean_size": 13.8}, "LDA against r²SCAN+rVV10": {"on_each_member's_sign": {"agree": 7, "disagree": 0}, "on_each_pair's_order": {"agree": 15, "disagree": 0, "too_close_to_tell": 6}, "mean_difference": 0.243, "mean_absolute_difference_as_percent_of_the_mean_size": 3.3, "mean_absolute_difference_in_changes_between_members_as_percent_of_their_mean_size": 26.0}, "HSE06 against r²SCAN+rVV10": {"on_each_member's_sign": {"agree": 7, "disagree": 0}, "on_each_pair's_order": {"agree": 16, "disagree": 0, "too_close_to_tell": 5}, "mean_difference": -4.31, "mean_absolute_difference_as_percent_of_the_mean_size": 7.9, "mean_absolute_difference_in_changes_between_members_as_percent_of_their_mean_size": 18.3}}}, {"quantity": "the polarisation that reverses by the layered hexagonal structure, in μC/cm²", "methods_and_checks": ["DFT, from structures that the learned potential PET-MAD proposed. Each semilocal functional has its own relaxations, and any other method is a single point on those of r²SCAN+rVV10. A film is a bulk cell, strained from its own composition's stress-free wurtzite phase. The nearest checks against measurements follow, for r²SCAN+rVV10. The polarisation, against the remanent one of AlScN, AlBN, AlYN, AlGdN, GaScN and ZnMgO films: 7% off on 15 values (mark 10%); the changes are 37% off; 6 of 6 go the right way. This met our marks."], "members": [{"member": "-3%", "r²SCAN+rVV10": 121.8, "r²SCAN": 121.6, "PBEsol": 120.9, "LDA": 122.4}, {"member": "-2%", "r²SCAN+rVV10": 116.1, "r²SCAN": 116.1, "PBEsol": 115.0, "LDA": 116.2}, {"member": "-1%", "r²SCAN+rVV10": 110.3, "r²SCAN": 110.5, "PBEsol": 108.9, "LDA": 109.9}, {"member": "0%", "r²SCAN+rVV10": 104.4, "r²SCAN": 104.8, "PBEsol": 102.6, "LDA": 103.3}, {"member": "1%", "r²SCAN+rVV10": 98.2, "r²SCAN": 98.8, "PBEsol": 96.0, "LDA": 96.4}, {"member": "2%", "r²SCAN+rVV10": 91.8, "r²SCAN": 92.6, "PBEsol": 88.9, "LDA": 89.0}, {"member": "3%", "r²SCAN+rVV10": 84.8, "r²SCAN": 85.8, "PBEsol": 81.1, "LDA": 81.0}], "agreement": {"margin": 0.3, "all methods": {"on_each_member's_sign": {"agree": 7, "disagree": 0}, "on_each_pair's_order": {"agree": 21, "disagree": 0}}, "r²SCAN against r²SCAN+rVV10": {"on_each_member's_sign": {"agree": 7, "disagree": 0}, "on_each_pair's_order": {"agree": 21, "disagree": 0}, "mean_difference": 0.4, "mean_absolute_difference_as_percent_of_the_mean_size": 0.4, "mean_absolute_difference_in_changes_between_members_as_percent_of_their_mean_size": 3.3}, "PBEsol against r²SCAN+rVV10": {"on_each_member's_sign": {"agree": 7, "disagree": 0}, "on_each_pair's_order": {"agree": 21, "disagree": 0}, "mean_difference": -2.0, "mean_absolute_difference_as_percent_of_the_mean_size": 1.9, "mean_absolute_difference_in_changes_between_members_as_percent_of_their_mean_size": 7.5}, "LDA against r²SCAN+rVV10": {"on_each_member's_sign": {"agree": 7, "disagree": 0}, "on_each_pair's_order": {"agree": 21, "disagree": 0}, "mean_difference": -1.31, "mean_absolute_difference_as_percent_of_the_mean_size": 1.5, "mean_absolute_difference_in_changes_between_members_as_percent_of_their_mean_size": 11.9}}}]}